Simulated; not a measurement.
{"formula": "Ba3Al2As4", "space_group": "Pnma", "property": "dielectric response", "method": {"name": "r²SCAN perturbation theory for the field, and r²SCAN+rVV10 finite displacements for the vibrations, at 0 K", "program": "dft", "known_error": "In our tests against measurements, in r²SCAN, electronic permittivities of main-group and closed-shell compounds were typically 4% too high (65 crystals), and static ones under 20 were 4% off (85, mostly measured at room temperature)."}, "notes": ["In our tests on crystals that have gaps under 1.5 eV and no Pb or Bi, the electronic permittivity was up to 40% off.", "The indices and the reflectance, at normal incidence, hold well below the gap and above the vibrations, and the polarisability is by Clausius and Mossotti's relation. A single permittivity is a mean over directions, and the single index and the reflectance follow from the mean electronic permittivity. The principal indices are listed lowest first, and the birefringence is their spread.", "Tensors have x along a and y in the plane of a and b, and a Born tensor is that of the atom at its site's listed position, with a row for each direction of the field. An element's sites are numbered in the structure's order.", "The listed frequencies are harmonic, at Γ and transverse, with each degenerate set given once. Stability away from Γ wasn't calculated.", "The remaining notes are on the crystal's structure and ground state.", "The gap in r²SCAN+rVV10 is typically 20 to 30% too narrow, by our tests."], "caution": "Some of these results are doubtful; see the notes after them.", "values": {"static_permittivity": 17.8, "electronic_permittivity": 8.52, "ionic_permittivity": 9.24, "refractive_index": 2.92, "principal_refractive_indices": [2.88, 2.896, 2.98], "birefringence": 0.1, "reflectance_below_the_gap": 0.24, "electronic_polarisability_Å3_per_formula_unit": 44.5, "static_permittivity_tensor": [[17.7, 0, 0], [0, 19.4, 0], [0, 0, 16.2]], "electronic_permittivity_tensor": [[8.39, 0, 0], [0, 8.88, 0], [0, 0, 8.29]], "born_charges_e": [{"site": "Ba1", "mean": 2.71, "tensor": [[2.42, 0, -0.1], [0, 2.57, 0], [-0.4, 0, 3.14]]}, {"site": "Ba2", "mean": 2.69, "tensor": [[3.0, 0, 0.05], [0.04, 2.42, -0.21], [0.18, -0.22, 2.65]]}, {"site": "Al", "mean": 2.13, "tensor": [[1.73, 0.19, 0.07], [0.36, 2.97, 0.42], [0.03, 0.31, 1.69]]}, {"site": "As1", "mean": -3.19, "tensor": [[-3.48, 0, 0.37], [0, -3.22, 0], [0.32, 0, -2.87]]}, {"site": "As2", "mean": -2.97, "tensor": [[-2.69, 0, -0.16], [0, -3.38, 0], [-0.27, 0, -2.83]]}, {"site": "As3", "mean": -3.1, "tensor": [[-2.85, -0.05, -0.5], [0.12, -3.38, -0.2], [-0.44, -0.25, -3.06]]}], "infrared_active_frequencies_cm-1": [53, 59, 63, 65, 65, 71, 77, 78, 80, 81, 92, 97, 97, 99, 102, 105, 105, 120, 130, 136, 138, 139, 139, 141, 143, 145, 155, 179, 192, 192, 254, 278, 297, 301, 319, 330, 340, 361, 372], "permittivity_that_each_adds": [1.09, 0.09, 0.12, 0.02, 0.0, 0.09, 0.62, 0.09, 0.57, 0.02, 0.37, 0.66, 0.16, 0.68, 0.88, 0.61, 0.62, 0.05, 0.28, 0.53, 0.0, 0.06, 0.0, 0.01, 0.0, 0.06, 0.01, 0.01, 0.02, 0.0, 0.46, 0.21, 0.12, 0.28, 0.27, 0.14, 0.02, 0.0, 0.01], "other_optical_frequencies_cm-1": [42, 45, 53, 53, 56, 57, 58, 61, 62, 63, 68, 69, 74, 75, 78, 78, 81, 86, 87, 90, 90, 90, 96, 97, 99, 100, 101, 104, 108, 109, 111, 114, 119, 121, 122, 127, 130, 134, 135, 136, 143, 152, 154, 154, 166, 167, 174, 192, 194, 200, 201, 248, 252, 252, 261, 261, 265, 266, 279, 317, 321, 324, 324, 330, 369, 375], "highest_polar_longitudinal_frequency_cm-1": 373}, "structure": {"cell": {"a": 7.441, "b": 11.796, "c": 11.88}, "sites": [["Ba", "4c", 0.0934, 0.25, 0.2384], ["Ba", "8d", 0.0807, 0.076, 0.8622], ["Al", "8d", 0.0593, 0.1256, 0.5374], ["As", "4c", 0.3148, 0.25, 0.4721], ["As", "4c", 0.4075, 0.25, 0.8258], ["As", "8d", 0.158, 0.559, 0.6136]], "relaxed_in": "r²SCAN+rVV10", "starting_structure": "a calculated one from the Materials Project"}, "ground_state": {"method": "r²SCAN+rVV10", "program": "dft", "energy_above_hull_meV_per_atom": 0, "magnetic_order": "none"}, "notes_on_the_results": {"notes": ["The least direct gap is only 1.43 eV in r²SCAN+rVV10, whose gaps are usually too narrow, so the electronic permittivity and the figures that grow with it may be too large. In our tests r²SCAN's ε∞ was 7% above measurement in GaAs, but 29% in Cu₂O, whose band edge has d states.", "Of the 9.24 that the ions add to the mean permittivity, 1.09 comes from the vibration at 53 cm⁻¹ (kinetic energy 64% Ba and 32% As) and 0.88 from that at 102 cm⁻¹ (60% Ba and 38% As). The polar vibrations' mean frequency, weighted by what each adds and taken over inverse squares, is 90 cm⁻¹.", "The lowest optical vibration's kinetic energy is 87% Ba and 12% As, and the highest one's 89% Al and 10% As.", "The structure's symmetry forbids piezoelectricity.", "The remaining notes are on the crystal's structure and ground state.", "An estimate puts this formula's other structure higher. It rests on a stored DFT result in the DFT code's r²SCAN, shifted by a fit to the scale of the DFT code's r²SCAN+rVV10. Only the shift depends on a structure that a learned potential relaxed."]}, "run_times": {"this_property": ["r²SCAN+rVV10 finite-difference Γ-point phonons with their ground state (36 atoms, 24 k-points): 11 min on 16 vCPUs (AMD EPYC).", "r²SCAN DFPT permittivity and Born charges with their ground state (36 atoms, 24 k-points, further k-points of its own for the field's response): 2.1 min on 16 vCPUs (AMD EPYC).", "Together these used 3.6 vCPU-hours."]}}